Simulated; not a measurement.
{"formula": "YCuOS", "space_group": "Pmmn", "property": "elastic stiffness", "method": {"name": "r²SCAN, from the stresses under strains of about 1% with the atoms relaxed, at 0 K", "program": "dft", "known_error": "In our tests of r²SCAN on semiconductors and insulators without moments, the bulk modulus was typically 6% from the measured one (167 crystals), and the shear modulus 4%, mostly too high (57)."}, "notes": ["The constants are the independent ones, in Voigt's notation, with x along a and y in the plane of a and b.", "The first three moduli are a polycrystal's, as Hill's means of Reuss's and Voigt's bounds, and they give the sound speeds and the Debye temperature. The hydrostatic bulk modulus is a single crystal's, in the limit of zero pressure. The minimum conductivity is Cahill's estimate of what vibrations alone would carry in the same solid fully disordered, at high temperature, and isn't the crystal's.", "An elastically stable crystal can still have unstable vibrations.", "The remaining notes are on the crystal's structure and ground state.", "r²SCAN puts Cu's and Ag's filled d levels too high, so such a compound's gap is typically 0.6 to 1.1 eV too narrow, and can close."], "caution": "Some of these results are doubtful; see the notes after them.", "values": {"bulk_modulus_GPa": 104, "shear_modulus_GPa": 23.7, "young_modulus_GPa": 66.1, "poisson_ratio": 0.39, "elastically_stable": true, "elastic_constants_GPa": {"C11": 188, "C12": 65.6, "C13": 72.7, "C22": 177, "C23": 75.2, "C33": 147, "C44": 2.1, "C55": 44.9, "C66": 46.3}, "density_g_per_cm3": 4.86, "hydrostatic_bulk_modulus_GPa": 104, "bulk_modulus_bounds_GPa": [104, 104], "shear_modulus_bounds_GPa": [8.8, 38.6], "universal_anisotropy_index": 17, "bulk_over_shear_modulus": 4.39, "young_moduli_along_x_y_z_GPa": [147, 133, 102], "linear_compressibilities_along_x_y_z_per_TPa": [2.76, 2.95, 3.94], "longitudinal_sound_speed_km_per_s": 5.28, "transverse_sound_speed_km_per_s": 2.21, "mean_sound_speed_km_per_s": 2.5, "debye_temperature_K": 289, "minimum_lattice_thermal_conductivity_W_per_m_K": 0.81}, "structure": {"origin_choice": 2, "cell": {"a": 3.808, "b": 4.079, "c": 8.82}, "sites": [["Y", "2a", 0.25, 0.25, 0.1214], ["Cu", "2a", 0.25, 0.25, 0.5133], ["O", "2b", 0.25, 0.75, 0.0264], ["S", "2b", 0.25, 0.75, 0.6502]], "relaxed_in": "r²SCAN", "starting_structure": "a calculated one from the Alexandria database"}, "ground_state": {"method": "r²SCAN", "program": "dft", "energy_above_hull_meV_per_atom": 71, "magnetic_order": "none"}, "notes_on_the_results": {"notes": ["The crystal is so anisotropic that its polycrystal's shear modulus, and what follows from that, is only a rough guide.", "The remaining notes are on the crystal's structure and ground state.", "Another structure of this formula, one built by analogy with a form of LaCuOS, in space group P4/nmm, lies 35 meV per atom below the crystal."]}, "run_times": {"this_property": ["r²SCAN relaxation in a fixed cell for the elastic constants, 6 runs (8 atoms, 144 k-points): from 7 s (5 steps) to 12 s (7 steps) on 16 vCPUs (AMD EPYC), summing to 49 s.", "r²SCAN relaxation in a fixed cell for the elastic constants (8 atoms, 144 k-points, 2 steps): 18 s on 4 vCPUs (Intel Xeon).", "Together these used 14 vCPU-minutes."]}}